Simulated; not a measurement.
{"conductor": "Al3Sc (L12)", "boundary": "Σ5 (310)[001] symmetric tilt boundary", "disorientation_deg": 36.9, "series": ["The resistance of grain boundaries in Al3Sc (L12): symmetric tilt about [001]", "The resistance of grain boundaries in Al3Sc (L12): the misorientation of the (310) twin, on other planes through [001]", "The resistance of the Σ5 (310)[001] symmetric tilt boundary in cubic conductors"], "method": "Landauer transmission at zero bias between two semi-infinite perfect crystals, from plane-wave PAW DFT in our DFT code, in r²SCAN, PBEsol and LAK (the meta-GGA of Lebeda, Aschebrock and Kümmel), all on one structure. The junction's potential comes from a slab of 156 atoms, with about 15 Å or more of each crystal, k-points that span 38 Å or more, a Gaussian smearing of 0.1 eV and no search for lower electronic states. The program then solved that slab again with Fermi–Dirac occupations at 300 K, on k-points that it chose for an error of 1% in the resistance (208 inequivalent ones in r²SCAN, where the table of runs counts the first run's). Each crystal's potential comes from a bulk run of its own. The plane waves fade out smoothly around 330 eV in r²SCAN, 300 eV in PBEsol and 570 eV in LAK. The conductance per area, G, is averaged over the electrons' energies at 300 K, with the atoms at rest, and is summed over 342 inequivalent k-points in r²SCAN, which the program refined. With G₁ and G₂ the perfect crystals' ballistic conductances, the specific resistance is 1/G − (1/G₁ + 1/G₂)/2, a formula that takes the arriving electrons' directions to be randomised. 1 fΩ m² is 10⁻¹⁵ Ω m².", "structure_found_by": "The clean boundary is flat, ordered and at 0 K. 14,203 trials on interatomic potentials, ranked by the learned potential PET-MAD, proposed its forms, at the crystal's own composition. r²SCAN relaxed the best in a periodic bicrystal, whose boundaries are about 15 Å apart, and this is the lowest that ended soundly, or the simplest that ties with it. It was then set between two perfect crystals at r²SCAN's lattice, which were held at the offset of that bicrystal's grains, and r²SCAN relaxed the 21 Å between them again, in a slab with about 7 Å or more of each.", "tests": "On 15 ordered grain boundaries in 11 conductors, 25 Å of each crystal in the slab changed the resistance by at most 0.5%. Relaxing a region about 10 Å thicker around each of those boundaries changed its resistance by at most 2%. As a second code, SIESTA with TBtrans repeated 200 of our smaller ordered boundaries in PBEsol, on the same structures and by the same formula. Of those, 95 had a guest, and 183 were drawn at random. It gave no result on 2 more. Our DFT code's whole resistance differed from SIESTA's by a median 1.3%, and by at most 20%.", "lab_check": "We found no usable measurement of the resistance of a boundary or fault in such a compound. On elemental metals' clean boundaries this method missed its lab check, as in earlier studies, since real polycrystals resisted up to several times as much.", "results": {"r²SCAN": {"specific_resistance_fOhm_m2": 1.79, "conductance_per_fOhm_m2": 0.2841, "perfect_crystal's_ballistic_conductance_per_fOhm_m2": 0.579, "percent_of_channels_reflected": 50.9, "program's_estimate_of_the_k_sum's_error_in_the_conductance_percent": 0.6}, "PBEsol": {"specific_resistance_fOhm_m2": 1.76, "conductance_per_fOhm_m2": 0.2876, "perfect_crystal's_ballistic_conductance_per_fOhm_m2": 0.581, "percent_of_channels_reflected": 50.5, "program's_estimate_of_the_k_sum's_error_in_the_conductance_percent": 0.6}, "LAK": {"specific_resistance_fOhm_m2": 1.81, "conductance_per_fOhm_m2": 0.2823, "perfect_crystal's_ballistic_conductance_per_fOhm_m2": 0.578, "percent_of_channels_reflected": 51.1, "program's_estimate_of_the_k_sum's_error_in_the_conductance_percent": 0.6}}, "range_across_methods_as_percent_of_their_mean": 3.0, "resistivity_that_one_such_boundary_across_a_line_every_10_nm_would_add_uOhm_cm": {"r²SCAN": 17.9, "PBEsol": 17.6, "LAK": 18.1}, "copper_calculated_likewise": {"boundary": "Σ5 (210)[001] symmetric tilt boundary", "specific_resistance_fOhm_m2": {"r²SCAN": 0.142, "PBEsol": 0.14, "LAK": 0.146}, "this_boundary's_over_that": {"r²SCAN": 13, "PBEsol": 13, "LAK": 12}}, "the_boundary": {"about": "In r²SCAN, for the clean boundary in the periodic bicrystal. A bond joins unlike atoms within 3.61 Å. An atom is disturbed if its neighbours lie, as a root mean square, over a tenth of the shortest bond from their places in either grain.", "lattice_constants_A": [4.087, 4.087, 4.087], "energy_J_m2": 0.948, "excess_volume_A3_per_A2": 0.36, "repeat's_area_A2": 52.8, "the_boundary's_plane_is": "no mirror or glide plane", "disturbed_atoms_per_nm2": 36.0, "net_bonds_missing_per_nm2": 7.6, "shortest_distances_A": {"bicrystal": {"Al–Al": 2.54, "Al–Sc": 2.85, "Sc–Sc": 3.39}, "bulk": {"Al–Al": 2.89, "Al–Sc": 2.89, "Sc–Sc": 4.09}}}, "its_electrons": {"method": "r²SCAN", "percent_reflected_at_0.15_eV_below_the_Fermi_level_at_it_and_0.15_eV_above": [50, 51, 52]}, "structure": {"repeat_in_the_plane_A": [[4.0866, 0.0, 0.0], [0.0, 12.923, 0.0]], "lower_crystal": {"fills_the_heights_below_A": 4.196, "vectors_A": [[4.0866, 0.0, 0.0], [0.0, 12.923, 0.0], [0.0, -3.8769, 1.2923]], "atoms_A": [["Sc", 3.065, 3.495, 4.519], ["Al", 5.108, 1.557, 5.165], ["Al", 5.108, 4.142, 6.457], ["Al", 3.065, 2.203, 7.103]]}, "atoms_between_A": [["Al", 3.065, 9.957, 4.523], ["Sc", 3.065, 3.501, 4.525], ["Al", 1.022, 8.02, 5.175], ["Al", 1.022, 1.562, 5.17], ["Al", 3.065, 6.084, 5.822], ["Sc", 3.065, 12.551, 5.812], ["Al", 1.022, 4.155, 6.469], ["Al", 1.022, 10.605, 6.456], ["Al", 3.065, 2.215, 7.107], ["Sc", 3.065, 8.661, 7.129], ["Al", 1.022, 0.274, 7.741], ["Al", 1.022, 6.728, 7.761], ["Al", 3.065, 11.254, 8.38], ["Sc", 3.065, 4.797, 8.422], ["Al", 1.022, 9.303, 9.058], ["Al", 1.022, 2.859, 9.07], ["Sc", 3.065, 0.906, 9.675], ["Al", 3.065, 7.367, 9.753], ["Al", 1.022, 11.91, 10.309], ["Al", 1.022, 5.478, 10.366], ["Sc", 3.065, 9.968, 10.919], ["Al", 3.065, 3.45, 11.012], ["Al", 1.022, 1.533, 11.65], ["Al", 1.022, 8.075, 11.77], ["Al", 3.065, 12.49, 12.323], ["Sc", 3.065, 6.034, 12.368], ["Al", 1.022, 4.05, 12.685], ["Al", 1.022, 10.681, 12.793], ["Sc", 3.065, 2.243, 13.794], ["Al", 1.022, 0.205, 14.027], ["Sc", 3.065, 8.954, 14.148], ["Al", 1.022, 6.815, 14.191], ["Al", 1.022, 4.256, 15.219], ["Al", 1.022, 10.76, 15.442], ["Al", 3.065, 6.261, 15.773], ["Al", 3.065, 12.66, 15.809], ["Al", 1.022, 8.222, 16.428], ["Sc", 1.022, 1.67, 16.515], ["Al", 3.065, 3.622, 17.0], ["Al", 3.065, 10.01, 17.074], ["Sc", 1.022, 5.575, 17.779], ["Al", 1.022, 12.016, 17.83], ["Al", 3.065, 1.024, 18.421], ["Al", 3.065, 7.502, 18.415], ["Al", 1.022, 2.979, 19.054], ["Sc", 1.022, 9.415, 19.102], ["Al", 3.065, 4.912, 19.705], ["Al", 3.065, 11.372, 19.72], ["Sc", 1.022, 0.389, 20.364], ["Al", 1.022, 6.844, 20.372], ["Al", 3.065, 2.327, 21.009], ["Al", 3.065, 8.78, 21.029], ["Sc", 1.022, 4.26, 21.654], ["Al", 1.022, 10.731, 21.678], ["Al", 3.065, 12.665, 22.319], ["Al", 3.065, 6.196, 22.303], ["Al", 1.022, 1.681, 22.961], ["Sc", 1.022, 8.142, 22.966], ["Al", 3.065, 3.615, 23.603], ["Al", 3.065, 10.08, 23.614], ["Al", 1.022, 5.548, 24.25], ["Sc", 1.022, 12.018, 24.263], ["Al", 3.065, 7.485, 24.901], ["Al", 3.065, 1.032, 24.898]], "upper_crystal": {"fills_the_heights_above_A": 25.232, "vectors_A": [[-4.0866, 0.0, 0.0], [0.0, -12.923, 0.0], [0.0, 3.8769, 1.2923]], "atoms_A": [["Sc", 1.022, 4.258, 21.678], ["Al", -1.022, 6.197, 22.324], ["Al", -1.022, 3.612, 23.617], ["Al", 1.022, 5.551, 24.263]]}}, "run_times": ["r²SCAN relaxation between two leads, in our DFT code (108 atoms): 12 s on one H200.", "r²SCAN transmission in our DFT code (156 atoms): 179 s on one H200.", "PBEsol transmission in our DFT code (156 atoms): 115 s on one H200.", "LAK transmission in our DFT code (156 atoms): 352 s on one H200."]}